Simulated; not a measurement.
{"conductor": "Rh (fcc)", "boundary": "Σ9 (114)[1-10] symmetric tilt boundary", "disorientation_deg": 38.9, "guest": "N", "series": ["The resistance that guests add to the Σ9 (114)[1-10] symmetric tilt boundary of Rh (fcc)", "The resistance that N adds to conductors' grain boundaries"], "method": "Landauer transmission at zero bias between two semi-infinite perfect crystals, from plane-wave PAW DFT in our DFT code, in r²SCAN, PBEsol and LAK (the meta-GGA of Lebeda, Aschebrock and Kümmel), all on one structure. The junction's potential comes from a slab of 120 atoms, with about 15 Å or more of each crystal, k-points that span 38 Å or more, a Gaussian smearing of 0.1 eV and no search for lower electronic states. Each crystal's potential comes from a bulk run of its own. The plane waves fade out smoothly around 510 eV in r²SCAN, 480 eV in PBEsol and 570 eV in LAK. The conductance per area, G, is averaged over the electrons' energies at 300 K, with the atoms at rest, and is summed over 529 inequivalent k-points in r²SCAN, which the program refined. With G₁ and G₂ the perfect crystals' ballistic conductances, the specific resistance is 1/G − (1/G₁ + 1/G₂)/2, a formula that takes the arriving electrons' directions to be randomised. 1 fΩ m² is 10⁻¹⁵ Ω m². Those sizes and methods are of the cell with 3.26 guests per nm². The clean boundary has the same cutoffs, in its own repeat.", "structure_found_by": "The clean boundary is flat, ordered and at 0 K. 1,774 trials on interatomic potentials, ranked by the learned potential PET-MAD, proposed its forms. r²SCAN relaxed the best in a periodic bicrystal, whose boundaries are about 12 Å apart, and this is the lowest that ended soundly, or the simplest that ties with it. It was then set between two perfect crystals at r²SCAN's lattice, which were held at the offset of that bicrystal's grains, and r²SCAN relaxed the 24 Å between them again, in a slab with about 7 Å or more of each. At 0.82 guests per nm², a learned potential proposed the guest's sites, r²SCAN relaxed 7 of them, and the lowest sound one was taken. Each denser cell starts from that site in a smaller repeat, with no new search, so it needn't be the lowest form at its coverage, and whether it would form wasn't calculated. Every cell was relaxed as a bicrystal with guests at one of its two boundaries, whose grains could part and slide, and then between perfect crystals as the clean one was. The guests are an ordered array, and not a random one. The dilute guest had no moment over 0.1 μB, so no cell has spin.", "tests": "On 15 ordered grain boundaries in 11 conductors, 25 Å of each crystal in the slab changed the resistance by at most 0.5%. Relaxing a region about 10 Å thicker around each of those boundaries changed its resistance by at most 2%. As a second code, SIESTA with TBtrans repeated 200 of our smaller ordered boundaries in PBEsol, on the same structures and by the same formula. Of those, 95 had a guest, and 183 were drawn at random. It gave no result on 2 more. Our DFT code's whole resistance differed from SIESTA's by a median 1.3%, and by at most 20%. In seven null tests, in which the guest was the host's own atom in a shaken supercell, the resistance came within 1.5% of the clean boundary's, and our margin for a real change is twice that. Without the refined run, what the guests add in the main method moved by a median 0.2% of the clean boundary's resistance, and by at most 3%, in 51 cells of 19 cases. A null test at copper's coherent twin was then 3.6% off, so without that run the margin is 7% at a boundary that reflects under a tenth.", "lab_check": "We found no usable measurement of what a known amount of an impurity adds to a boundary's resistance. On elemental metals' clean boundaries this method missed its lab check, as in earlier studies, since real polycrystals resisted up to several times as much.", "the_dilute_site": {"about": "In r²SCAN, PBEsol and RPBE, on r²SCAN's structures, scaled to each method's lattice, at a fixed length and at 0 K. A negative energy favours the boundary over the guest's lowest site in the bulk. In 20 tests, twice the area moved such an energy by about 0.04 eV on average (3 to 6% of the mean size), and by 0.2 eV at most. The lab check above isn't of these energies.", "sort": "an added atom", "distance_from_the_boundary's_plane_A": 3.08, "segregation_energy_eV": {"r²SCAN": -1.25, "PBEsol": -1.08, "RPBE": -1.08}}, "by_coverage": [{"guests_per_nm2": 0.82, "guests'_spacing_along_their_rows_and_between_those_A": [10.7, 11.3], "doubts": ["Some of these results are doubtful; see the notes after them."], "results": {"r²SCAN": {"specific_resistance_fOhm_m2": 0.46, "conductance_per_fOhm_m2": 1.135, "perfect_crystal's_ballistic_conductance_per_fOhm_m2": 2.37, "percent_of_channels_reflected": 52.2, "program's_estimate_of_the_k_sum's_error_in_the_conductance_percent": 0.8}, "PBEsol": {"specific_resistance_fOhm_m2": 0.469, "conductance_per_fOhm_m2": 1.119, "perfect_crystal's_ballistic_conductance_per_fOhm_m2": 2.36, "percent_of_channels_reflected": 52.5, "program's_estimate_of_the_k_sum's_error_in_the_conductance_percent": 0.9}, "LAK": {"specific_resistance_fOhm_m2": 0.45, "conductance_per_fOhm_m2": 1.152, "perfect_crystal's_ballistic_conductance_per_fOhm_m2": 2.39, "percent_of_channels_reflected": 51.8, "program's_estimate_of_the_k_sum's_error_in_the_conductance_percent": 0.9}}, "clean_boundary's_specific_resistance_fOhm_m2": {"r²SCAN": 0.41, "PBEsol": 0.419, "LAK": 0.399}, "added_resistance_fOhm_m2": {"r²SCAN": 0.05, "PBEsol": 0.05, "LAK": 0.051}, "added_as_percent_of_the_clean": {"r²SCAN": 12, "PBEsol": 12, "LAK": 13}, "agreement": "All 3 methods with a value have it raise the resistance, by 12% to 13%.", "in_r²SCAN": {"guest's_neighbours_within_1.25_times_its_shortest_bonds_A": {"Rh": [1.88, 1.88, 1.9, 1.91]}, "widening_over_the_clean_boundary_A": 0.06, "grains'_slide_from_the_start_A": 0.01, "largest_change_in_a_distance_under_3.5_A_from_the_start_A": 0.03, "guest's_Bader_charge_e": -0.79}, "notes_on_the_results": {"doubts": ["In r²SCAN and PBEsol and LAK this cell or the clean one lacks the second, refined self-consistent run, so their difference is less sure."]}}, {"guests_per_nm2": 3.26, "guests'_spacing_along_their_rows_and_between_those_A": [2.7, 11.4], "doubts": ["Some of these results are doubtful; see the notes after them."], "results": {"r²SCAN": {"specific_resistance_fOhm_m2": 0.573, "conductance_per_fOhm_m2": 1.005, "perfect_crystal's_ballistic_conductance_per_fOhm_m2": 2.37, "percent_of_channels_reflected": 57.5, "program's_estimate_of_the_k_sum's_error_in_the_conductance_percent": 0.9}, "PBEsol": {"specific_resistance_fOhm_m2": 0.588, "conductance_per_fOhm_m2": 0.988, "perfect_crystal's_ballistic_conductance_per_fOhm_m2": 2.36, "percent_of_channels_reflected": 58.1, "program's_estimate_of_the_k_sum's_error_in_the_conductance_percent": 0.9}, "LAK": {"specific_resistance_fOhm_m2": 0.554, "conductance_per_fOhm_m2": 1.029, "perfect_crystal's_ballistic_conductance_per_fOhm_m2": 2.39, "percent_of_channels_reflected": 57.0, "program's_estimate_of_the_k_sum's_error_in_the_conductance_percent": 0.9}}, "clean_boundary's_specific_resistance_fOhm_m2": {"r²SCAN": 0.41, "PBEsol": 0.419, "LAK": 0.399}, "added_resistance_fOhm_m2": {"r²SCAN": 0.163, "PBEsol": 0.169, "LAK": 0.154}, "added_as_percent_of_the_clean": {"r²SCAN": 40, "PBEsol": 40, "LAK": 39}, "agreement": "All 3 methods with a value have it raise the resistance, by 39% to 40%.", "in_r²SCAN": {"guest's_neighbours_within_1.25_times_its_shortest_bonds_A": {"Rh": [1.91, 1.91, 1.94, 1.94]}, "widening_over_the_clean_boundary_A": 0.27, "grains'_slide_from_the_start_A": 0.02, "largest_change_in_a_distance_under_3.5_A_from_the_start_A": 0.32, "guest's_Bader_charge_e": -0.78}, "notes_on_the_results": {"doubts": ["In r²SCAN and PBEsol and LAK this cell or the clean one lacks the second, refined self-consistent run, so their difference is less sure."]}}], "the_boundary": {"about": "In r²SCAN, for the clean boundary in the periodic bicrystal. A bond joins atoms within 3.24 Å. An atom is disturbed if its neighbours lie, as a root mean square, over a tenth of the shortest bond from their places in either grain.", "lattice_constants_A": [3.801, 3.801, 3.801], "energy_J_m2": 1.258, "excess_volume_A3_per_A2": 0.16, "repeat's_area_A2": 30.6, "the_boundary's_plane_is": "a glide plane", "disturbed_atoms_per_nm2": 45.7, "net_bonds_missing_per_nm2": 6.5, "shortest_distances_A": {"bicrystal": {"Rh–Rh": 2.57}, "bulk": {"Rh–Rh": 2.69}}}, "structure_at_3.26_guests_per_nm2": {"guest's_place_among_the_atoms_between_counted_from_0": 20, "repeat_in_the_plane_A": [[2.6874, 0.0, 0.0], [0.0, 11.4019, 0.0]], "lower_crystal": {"fills_the_heights_below_A": 0.509, "vectors_A": [[-2.6874, 0.0, 0.0], [0.0, -11.4019, 0.0], [1.3437, -4.4341, 0.4479]], "atoms_A": [["Rh", 2.016, 2.858, 6.108]]}, "atoms_between_A": [["Rh", 2.016, 10.462, 0.744], ["Rh", 0.672, 6.027, 1.185], ["Rh", 2.016, 1.595, 1.624], ["Rh", 0.672, 8.567, 2.087], ["Rh", 2.016, 4.125, 2.516], ["Rh", 0.672, 11.099, 2.973], ["Rh", 2.016, 6.663, 3.417], ["Rh", 0.672, 2.22, 3.868], ["Rh", 2.016, 9.207, 4.345], ["Rh", 0.672, 4.759, 4.752], ["Rh", 2.016, 0.324, 5.215], ["Rh", 0.672, 7.32, 5.647], ["Rh", 2.016, 2.858, 6.08], ["Rh", 0.672, 9.844, 6.61], ["Rh", 2.016, 5.415, 6.954], ["Rh", 0.672, 0.875, 7.503], ["Rh", 2.016, 7.946, 7.903], ["Rh", 0.672, 3.514, 8.336], ["Rh", 2.016, 10.425, 8.999], ["Rh", 0.672, 6.011, 9.133], ["N", 0.672, 1.797, 9.177], ["Rh", 0.672, 8.407, 10.164], ["Rh", 2.016, 1.438, 10.534], ["Rh", 2.016, 4.229, 10.586], ["Rh", 0.672, 10.588, 11.466], ["Rh", 0.672, 6.282, 11.691], ["Rh", 0.672, 3.005, 12.487], ["Rh", 2.016, 8.395, 12.548], ["Rh", 2.016, 0.747, 13.112], ["Rh", 2.016, 5.211, 13.641], ["Rh", 0.672, 10.029, 14.155], ["Rh", 2.016, 2.824, 14.732], ["Rh", 0.672, 7.315, 14.812], ["Rh", 2.016, 0.374, 15.652], ["Rh", 0.672, 4.795, 15.926], ["Rh", 2.016, 9.179, 16.318], ["Rh", 0.672, 2.263, 16.926], ["Rh", 2.016, 6.693, 17.193], ["Rh", 0.672, 11.079, 17.774], ["Rh", 2.016, 4.175, 18.195], ["Rh", 0.672, 8.569, 18.59], ["Rh", 2.016, 1.601, 19.123], ["Rh", 0.672, 6.07, 19.487], ["Rh", 2.016, 10.467, 19.988], ["Rh", 0.672, 3.516, 20.424], ["Rh", 2.016, 7.95, 20.851], ["Rh", 0.672, 0.968, 21.34], ["Rh", 2.016, 5.42, 21.743], ["Rh", 0.672, 9.837, 22.223], ["Rh", 2.016, 2.877, 22.66], ["Rh", 0.672, 7.311, 23.1], ["Rh", 2.016, 0.337, 23.567], ["Rh", 0.672, 4.775, 23.992], ["Rh", 2.016, 9.205, 24.455]], "upper_crystal": {"fills_the_heights_above_A": 24.677, "vectors_A": [[2.6874, 0.0, 0.0], [0.0, 11.4019, 0.0], [-1.3437, 4.4341, 0.4479]], "atoms_A": [["Rh", 0.672, 8.572, 18.63]]}}, "run_times": ["r²SCAN relaxation between two leads, in our DFT code (86 atoms): 10 s on one H200.", "r²SCAN relaxation of a bicrystal and its third vector, in our DFT code, 2 runs (216 to 217 atoms): 192 to 1,046 s each on 32 vCPUs (AMD EPYC 9755, Intel Xeon).", "r²SCAN relaxation between two leads, in our DFT code, in which at least one calculation stopped for want of memory: 498 s on 32 vCPUs (AMD EPYC).", "r²SCAN relaxation between two leads, in our DFT code (345 atoms): 68 s on one H100.", "r²SCAN transmission in our DFT code (481 atoms): 2,584 s on one H100.", "PBEsol transmission in our DFT code (481 atoms): 1,354 s on one H100.", "LAK transmission in our DFT code (481 atoms): 3,586 s on one H100.", "r²SCAN transmission in our DFT code, 2 runs (120 atoms): 936 to 2,393 s each on 32 vCPUs (AMD EPYC 9755).", "PBEsol transmission in our DFT code, 2 runs (120 atoms): 787 to 1,827 s each on 32 vCPUs (AMD EPYC 9755, Intel Xeon).", "LAK transmission in our DFT code, 2 runs (120 atoms): 1,144 to 1,978 s each on 32 vCPUs (AMD EPYC 9755).", "r²SCAN relaxation of a bicrystal and its third vector, in our DFT code, 2 runs (54 to 55 atoms): 72 to 137 s each on 16 vCPUs (AMD EPYC 9755, Intel Xeon).", "r²SCAN relaxation between two leads, in our DFT code (86 atoms): 425 s on 32 vCPUs (AMD EPYC 9755)."]}